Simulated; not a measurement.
{"formula": "KAgCeBr6", "space_group": "P-31c", "property": "band gap", "method": {"name": "HSE06, without phonons or spin–orbit coupling, but for the values that name the coupling", "program": "dft", "known_error": "In our three tests on gaps that end in an empty f level, HSE06 without spin–orbit coupling lay 0 to 1.1 eV above the measured optical gap."}, "notes": ["HSE06's band edges were sought on its k-mesh, at points where the ground state's bands lie at or near their edges, and where its own levels pointed to a narrower gap. So a place that symmetry doesn't fix is usually taken from those bands, and is only rough.", "Coordinates of k are in the reciprocal axes of the conventional cell.", "The remaining notes are on the crystal's structure and ground state.", "r²SCAN leaves the 4f electron of trivalent Ce at the Fermi level, which can make an insulator a metal. A partly filled 4f shell has several states in r²SCAN, and a calculation can end in one that is up to 0.1 eV per atom above the lowest."], "caution": "The crystal's structure or ground state is in some doubt; see the notes after the results.", "values": {"band_gap_eV": 1.85, "gap_type": "indirect, but nearly direct", "valence_top_at": "near k = (0.66, −0.32, 0.42)", "conduction_bottom_at": "Γ", "least_direct_gap_eV": 1.87, "least_direct_gap_at": "Γ", "band_gap_with_spin_orbit_eV": 1.76}, "structure": {"cell": {"a": 7.185, "c": 13.963}, "sites": [["K", "2b", 0, 0, 0], ["Ag", "2c", "1/3", "2/3", 0.25], ["Ce", "2d", "2/3", "1/3", 0.25], ["Br", "12i", 0.0055, 0.3672, 0.6321]], "relaxed_in": "r²SCAN+rVV10", "starting_structure": "a calculated one from the Alexandria database"}, "ground_state": {"method": "r²SCAN+rVV10", "program": "dft", "energy_above_hull_meV_per_atom": 32, "band_gap_eV": 0.71, "magnetic_order": "none"}, "notes_on_the_results": {"notes": ["The gap with spin–orbit coupling is HSE06's, less the 0.09 eV that the coupling takes from the gap in r²SCAN on this structure.", "The remaining notes are on the crystal's structure and ground state.", "Its Ce comes out tetravalent, with no moment, which is doubtful in a compound without N, O, F or Cl: in our tests Ce was trivalent in all 30 such compounds that had a gap and a measured structure, though most of their formulas ask for that. So the real crystal, if it exists, may have moments on Ce, and then a narrower gap or none, whatever the method's usual error."]}, "run_times": {"this_property": ["HSE06 single point with band energies (18 atoms, 32 k-points, bands at 2 k-points): 66 s on 32 vCPUs (AMD EPYC).", "r²SCAN single point, 2 runs (18 atoms): 9 s (32 k-points) and 12 s (75 k-points) on 4 vCPUs (AMD EPYC).", "r²SCAN single point with band energies, 3 runs (18 atoms, 48 k-points): from 7 s (bands at 36 k-points) to 26 s (bands at 42 k-points) on 16 vCPUs, summing to 50 s.", "r²SCAN+SOC single point with band energies (18 atoms, 32 k-points, with a search for the band edges over many further k-points): 10 s on 16 vCPUs (AMD EPYC).", "Together these used 53 vCPU-minutes.", "Of these, the runs added for a study of the band edges with spin–orbit coupling (methods run: r²SCAN, r²SCAN+SOC) used 17 vCPU-minutes.", "A calculation may also rest on runs that weren't added for it."]}}